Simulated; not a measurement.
{"formula": "Cu2ZnGeS2Se2", "space_group": "I-42m", "property": "random alloy", "of": {"alloy": "Cu2ZnGe(S1-xSex)4", "x": 0.5}, "method": {"name": "r²SCAN on a special quasirandom cell of 96 atoms, at 0 K and without the entropy of mixing; the gap is HSE06's without spin–orbit coupling, self-consistent on one k-point, plus what a dense mesh adds in the end members, and with degenerate band edges averaged", "program": "The DFT code, and icet 4.0 for the arrangement", "known_error": "In our tests on 80 compounds of Cu or Ag, HSE06 missed the measured gap by 0.35 eV on average, and was usually too narrow; in 15 alloys, mostly of tetrahedral semiconductors, its bowing was 0.2 eV off on average."}, "notes": ["The distances are means over each shared site's 4 nearest atoms.", "Coordinates of k are in the reciprocal axes of the conventional cell."], "structure": {"cell": {"a": 5.426, "c": 10.914}, "sites": [["Cu", "4d", 0, 0.5, 0.25], ["Zn", "2a", 0, 0, 0], ["Ge", "2b", 0, 0, 0.5], [{"S": 0.5, "Se": 0.5}, "8i", 0.2436, 0.2436, 0.3719]], "relaxed_in": "r²SCAN", "starting_structure": "one between the relaxed Cu2ZnGeS4 and Cu2ZnGeSe4, both begun in the structure of Cu2ZnGeS4, which is a calculated one from the Materials Project"}, "values": {"band_gap_eV": 1.2, "band_gap_with_spin_orbit_eV": null, "gap_type": "direct", "valence_top_at": "Γ", "conduction_bottom_at": "Γ", "gaps_to_the_conduction_edge_at_other_points_eV": {"zone-boundary point k = (0.5, 0.5, 0)": 1.41}, "bowing_at_this_x_eV": 0.11, "end_members_gaps_in_this_structure_eV": {"Cu2ZnGeS4": 1.64, "Cu2ZnGeSe4": 0.81}, "mixing_energy_meV_per_atom": 7.7, "interaction_parameter_eV_per_shared_site": 0.062, "formation_energy_eV_per_atom": -0.49, "density_g_per_cm3": 5.03, "volume_Å3_per_atom": 20.08, "volume_above_vegards_law_percent": -0.1, "mean_nearest_neighbour_distances_Å": {"Cu–S": 2.28, "Cu–Se": 2.4, "Zn–S": 2.37, "Zn–Se": 2.46, "Ge–S": 2.28, "Ge–Se": 2.39}}, "measured": ["Measured on Cu2ZnGeS2Se2 (alloy, I-4): band gap 1.69 eV (film, external quantum efficiency edge)."], "ground_state": {"method": "r²SCAN", "program": "dft", "energy_above_hull_meV_per_atom": 15}, "notes_on_the_results": {"notes": ["The gap with spin–orbit coupling has no value, since an end member's gap in r²SCAN is too narrow for the coupling's change to be told. Taken as it stands, the coupling's change of −0.03 eV would give 1.17 eV.", "Among measured and predicted phases the hull is of Cu5Ge2Se7 (C2), Cu2ZnGeS4 (I-4), ZnS (F-43m), GeSe2 (P2_1/c) and Ge, and lies 7 meV per atom below the end members in this structure, from which the mixing energy is taken.", "The structure is the supercell's average, in Cu2ZnGeS4's symmetry, and the atoms lie up to 0.23 Å from its sites. A learned potential took the relaxation's first steps, and DFT finished it.", "The formation energy is relative to fcc Cu, hcp Zn, diamond Ge, orthorhombic S₈ and trigonal Se.", "Another structure of this formula, one from the Materials Project in space group Pmn2_1, lies 8 meV per atom below the crystal. That structure has a formation energy of −0.498 eV per atom and 20.1 Å³ per atom, and is listed with 16 atoms in its primitive cell. On its own mesh of k-points, that structure's gap is 0.6 eV in r²SCAN (a full calculation, which looks between those k-points, may find it up to 1 eV narrower, or closed)."]}, "run_times": {"this_property": ["r²SCAN single point, 3 runs (8 atoms): from 7 s (245 k-points) to 20 s (75 k-points, spin-polarised) on 4 vCPUs (Intel Xeon), summing to 35 s.", "r²SCAN relaxation (8 atoms, 147 k-points, 4 steps): 9 s on 4 vCPUs (Intel Xeon 6975P-C).", "r²SCAN single point with band energies, 2 runs (8 atoms, 147 k-points): 4 s (bands at 3 k-points) and 18 s (bands at 90 k-points) on 4 vCPUs (Intel Xeon 6975P-C).", "The learned potential PET-MAD, first guess at the structure, which DFT may not use (8 atoms): 15 s on 4 vCPUs (AMD EPYC).", "r²SCAN single point, 7 runs (8 atoms): from 9 s (200 k-points, light settings) to 26 s (600 k-points) on 4 vCPUs (AMD EPYC), summing to 95 s.", "r²SCAN relaxation (8 atoms, 245 k-points, 4 steps): 24 s on 4 vCPUs (AMD EPYC).", "r²SCAN relaxation (96 atoms, 2×2×2 k-mesh, 4 steps): 1.9 min on 16 vCPUs (AMD EPYC).", "r²SCAN single point with band energies, 5 runs (8 atoms): from 5 s (12 k-points, bands at 2 k-points) to 26 s (245 k-points, bands at 114 k-points) on 4 vCPUs (AMD EPYC), summing to 64 s.", "r²SCAN single point with band energies (96 atoms, 1 k-point, bands at 3 k-points): 33 s on 16 vCPUs (AMD EPYC).", "The learned potential PET-MAD, relaxations of the shaken end members, with the choice of their supercell (96 atoms): 69 s on 4 vCPUs (AMD EPYC).", "HSE06 single point with band energies (8 atoms, 5×5×5 k-mesh, bands at 2 k-points): 31 s on 16 vCPUs (AMD EPYC).", "HSE06 single point with band energies, 3 runs (8 atoms, bands at 2 k-points): from 12 s (12 k-points) to 31 s (5×5×5 k-mesh) on 16 vCPUs (AMD EPYC), summing to 61 s.", "icet and the learned potential PET-MAD, search for a special quasirandom structure, and its relaxation to start DFT from (96 atoms): 31 s on 4 vCPUs (AMD EPYC).", "r²SCAN+SOC single point with band energies, 2 runs (8 atoms, 12 k-points, bands at 2 k-points): 13 to 19 s each on 4 vCPUs (AMD EPYC).", "HSE06 single point with unfolded bands (96 atoms, 1 k-point, bands at 2 k-points): 26 min on 32 vCPUs (AMD EPYC).", "Together these used 15 vCPU-hours.", "Its runs, timed or not, include those on its pure end members."]}}